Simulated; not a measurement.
{"formula": "Rb2InMoF6", "space_group": "Fm-3m", "property": "band gap", "method": {"name": "HSE06, without phonons or spin–orbit coupling", "program": "dft", "known_error": "In our one test on a magnet of a 4d or 5d metal HSE06's gap was about 2 eV wider than the measured one, and in 44 magnetic insulators of 3d metals it missed by 0.7 eV on average."}, "notes": ["Whether the gap is direct is judged in the zone of the magnetic cell, which is twice as large as the crystal's primitive cell and folds its bands.", "Excitations within a partly filled d shell can absorb light far below this gap.", "HSE06 with spin–orbit coupling isn't set up here for magnets.", "Spin–orbit coupling, which is left out, may change this gap.", "An atomic sphere holds only a third to three quarters of a 4d or 5d ion's spin.", "The remaining notes are on the crystal's structure and ground state.", "The gap in r²SCAN+U may be too narrow, but a U on Mo or W can also open a gap in a crystal that is really a metal.", "r²SCAN+U can choose the wrong magnetic order, or give one to a crystal that really has none."], "caution": "The crystal's structure or ground state is in some doubt; see the notes after the results.", "structure": {"cell": {"a": 9.225}, "sites": [["Rb", "8c", 0.25, 0.25, 0.25], ["In", "4a", 0, 0, 0], ["Mo", "4b", 0.5, 0.5, 0.5], ["F", "24e", 0.2764, 0, 0]], "relaxed_in": "r²SCAN+U (U = 2.7 eV on Mo)", "starting_structure": "a calculated one from the Alexandria database"}, "values": {"band_gap_eV": 4.16, "gap_type": "indirect, but nearly direct", "least_direct_gap_eV": 4.19, "band_gap_with_spin_orbit_eV": null, "sizes_of_the_largest_moments_within_atomic_spheres_μB": {"Mo": 1.74}}, "ground_state": {"method": "r²SCAN+U", "program": "dft", "energy_above_hull_meV_per_atom": 78, "band_gap_eV": 3.88, "magnetic_order": "antiferromagnetic"}, "notes_on_the_results": {"notes": ["The remaining notes are on the crystal's structure and ground state.", "The lowest calculated mixture of competing phases rests on the fitted energy of Mo, with which that metal's compounds are usually off by 0.1 eV for each of its atoms, and seldom by over 0.3. Alloys and other metal-rich compounds of Mo are left out in r²SCAN+U, and one of them might lower the mixture."]}, "run_times": {"this_property": ["HSE06 single point with band energies (20 atoms, 16 k-points, bands at 5 k-points, spin-polarised): 35 s on 16 vCPUs (Intel Xeon).", "PBEsol+U single point (20 atoms, 16 k-points, spin-polarised): 10 s on 4 vCPUs (Intel Xeon).", "HSE06 single point (20 atoms, 16 k-points, spin-polarised): 24 s on 16 vCPUs (Intel Xeon).", "Together these used 16 vCPU-minutes."]}}